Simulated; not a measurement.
{"formula": "RbMn2PuCl8", "space_group": "R32", "property": "effective masses", "method": {"name": "r²SCAN+U+rVV10 without spin–orbit coupling or phonons, as the bare bands' conductivity masses, averaged over each edge's carriers at 300 K", "program": "The DFT code and BoltzTraP2 26.3.1"}, "notes": ["A carrier's mass is the harmonic mean over directions.", "The distance to the next band is the least at one k-point, among the states within 0.1 eV of the edge.", "A density-of-states mass is that of one band with both spins which would hold as many carriers.", "The moments are held in their order, which a real crystal may have lost at 300 K. Another order, even of nearly the same energy, can halve or double a heavy mass.", "Values are capped at 50 mₑ. A heavier mass is only rough, and the interpolation's noise can make it far too light.", "These masses can depend strongly on the U, and with the same U two codes differed by a quarter in one of our tests. Real carriers in such a crystal may hop as small polarons, which are left out.", "In reality an actinide's 5f bands are much changed by spin–orbit coupling and by correlation, which are left out, so the figures for any edge that is made of them are only a rough guide.", "Coordinates of k are in the reciprocal axes of the conventional cell.", "The remaining notes are on the crystal's structure and ground state.", "A partly filled 5f shell has several states in r²SCAN, and a calculation can end in one that is up to 0.1 eV per atom above the lowest, with another gap and another ranking of the magnetic orders.", "r²SCAN puts the filled 5f levels of plutonium too high and the empty ones too low, so the real gap may be much wider than r²SCAN's, as it was by 1.5 to 2 eV in our tests of three dioxides.", "The ground state's two gaps alone don't show whether spin–orbit coupling has inverted the bands.", "With spin–orbit coupling a gap in r²SCAN+U+rVV10 is usually too narrow, unless the bands are inverted, so it needn't be nearer the real one than the gap without.", "r²SCAN+U+rVV10 can choose the wrong magnetic order, or give one to a crystal that really has none."], "caution": "Some of these results are doubtful; see the notes after them.", "structure": {"cell": {"a": 6.328, "c": 29.181}, "sites": [["Rb", "3a", 0, 0, 0], ["Mn", "6c", 0, 0, 0.2567], ["Pu", "3b", 0, 0, 0.5], ["Cl", "6c", 0, 0, 0.3349], ["Cl", "18f", -0.0107, 0.3469, 0.2268]], "relaxed_in": "r²SCAN+U+rVV10 (U = 1.7 eV on Mn)", "starting_structure": "a calculated one from the Alexandria database"}, "values": {"electron_mass_mₑ": "over 50", "electron_masses_by_direction_mₑ": {"in the ab plane": "over 50", "along c": "over 50"}, "electron_density_of_states_mass_mₑ": 25, "effective_density_of_conduction_states_at_300_K_per_cm3": 3.1e+21, "conduction_bottom_at": "zone-boundary point k = (0, 0.5, 1)", "distance_to_the_next_conduction_band_of_its_spin_eV": 0.0, "distance_to_the_conduction_bottom_of_the_other_spin_eV": 1.56, "hole_mass_mₑ": "over 50", "hole_masses_by_direction_mₑ": {"in the ab plane": 45, "along c": "over 50"}, "hole_density_of_states_mass_mₑ": 15, "effective_density_of_valence_states_at_300_K_per_cm3": 1.4e+21, "valence_top_at": "near k = (0.33, 0.33, 0)", "distance_to_the_next_valence_band_of_its_spin_eV": 0.23, "distance_to_the_valence_top_of_the_other_spin_eV": 1.49}, "ground_state": {"method": "r²SCAN+U+rVV10", "program": "dft", "energy_above_hull_meV_per_atom": 130, "magnetic_order": "ferromagnetic"}, "notes_on_the_results": {"notes": ["Spin–orbit coupling, which is left out, takes much of r²SCAN+U+rVV10's gap, so the real masses may be far from these, and even several times lighter.", "Electrons, whose edge lies at the zone-boundary point k = (0, 0.5, 1): 120 mₑ in the ab plane and 1400 along c, with a harmonic mean of 170. Their density-of-states mass, that of one band with both spins which would hold as many carriers as all their valleys do, is 24.6 mₑ. At the edge's own wavevector, the next band of its spin lies 0.04 eV higher. Among the states within 0.1 eV of the edge, that vertical distance falls to zero. The other spin's edge lies about 1.56 eV higher.", "Holes, whose edge lies at a point near k = (0.33, 0.33, 0): 44.7 mₑ in the ab plane and over 100000 along c, with a harmonic mean of 67. Their density-of-states mass, that of one band with both spins which would hold as many carriers as all their valleys do, is 14.8 mₑ. At the edge's own wavevector, the next band of its spin lies 0.25 eV lower. Among the states within 0.1 eV of the edge, that vertical distance falls to about 0.23 eV. The other spin's edge lies about 1.49 eV lower.", "The gap of these bands, 0.77 eV, is well under HSE06's, 3.35, so their edges may be other states than the real ones, or have other shapes.", "A check of the slopes at some points suggests that the interpolation makes the electrons about 9% too heavy.", "The remaining notes are on the crystal's structure and ground state.", "The ground state's moments on plutonium are the spins alone, without the orbital moments that spin–orbit coupling brings. The real moments on plutonium, and their order, may be quite different, or they may vanish."], "on_the_method": {"known_error": "We have no test on magnets or on bands as narrow as its electrons' and holes', whose masses depend strongly on the functional and the U, and whose real carriers often hop as small polarons."}}, "run_times": {"this_property": ["r²SCAN+U+rVV10 single point with band energies, 4 runs (12 atoms, 256 k-points, spin-polarised): from 39 s (bands at 28 k-points) to 95 s (bands at 320 k-points) on 16 vCPUs (AMD EPYC), summing to 4.3 min.", "BoltzTraP2, band interpolation and Boltzmann transport (12 atoms, 4 bands, 28 irreducible k-points): 3 s on 4 vCPUs (Intel Xeon).", "Together these used 69 vCPU-minutes."]}}